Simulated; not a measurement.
{"formula": "C25H30Cl2FeN6O8", "space_group": "P1", "property": "effective masses", "method": {"name": "r²SCAN+rVV10 without spin–orbit coupling or phonons, as the bare bands' conductivity masses, averaged over each edge's carriers at 300 K", "program": "The DFT code and BoltzTraP2 26.3.1"}, "notes": ["A carrier's mass is the harmonic mean over directions.", "The distance to the next band is the least at one k-point, among the states within 0.1 eV of the edge.", "A density-of-states mass gives the effective density of states at 300 K, and can lie under the conductivity mass where a band isn't parabolic.", "Values are capped at 50 mₑ. A heavier mass is only rough, and the interpolation's noise can make it far too light.", "Coordinates of k are in the reciprocal axes of the conventional cell.", "The remaining notes are on the crystal's structure and ground state.", "In a crystal of molecules, the gap in r²SCAN+rVV10 was typically 35 to 45% narrower than by G₀W₀ in our tests."], "caution": "Some of these results are doubtful; see the notes after them.", "values": {"electron_mass_mₑ": 4.6, "electron_masses_by_direction_mₑ": {"at 11° from b": 1.8, "at 7° from a": 11, "normal to the ab plane": "over 50"}, "electron_density_of_states_mass_mₑ": 6.5, "effective_density_of_conduction_states_at_300_K_per_cm3": 4.2e+20, "conduction_bottom_at": "zone-boundary point k = (0.5, 0, 0)", "distance_to_the_next_conduction_band_eV": 0.2, "hole_mass_mₑ": 20, "hole_masses_by_direction_mₑ": {"along a": 6.8, "normal to the ac plane": "over 50", "at 22° from c": "over 50"}, "hole_density_of_states_mass_mₑ": 14, "effective_density_of_valence_states_at_300_K_per_cm3": 1.3e+21, "valence_top_at": "Γ", "distance_to_the_next_valence_band_eV": 0.02}, "structure": {"cell": {"a": 8.282, "b": 9.682, "c": 10.442, "alpha": 63.26, "beta": 67.95, "gamma": 86.24}, "sites": [["N", "1a", 0, 0, 0], ["N", "1a", 0.0134, 0.2925, 0.8122], ["N", "1a", 0.0956, 0.2364, 0.0533], ["N", "1a", 0.6904, 0.1061, 0.0212], ["N", "1a", 0.776, 0.0435, 0.2565], ["N", "1a", 0.8076, 0.3653, 0.0307], ["H", "1a", 0.0126, 0.1279, 0.2929], ["H", "1a", 0.0524, 0.4979, 0.1867], ["H", "1a", 0.0474, 0.587, 0.3033], ["H", "1a", 0.1184, 0.2325, 0.6254], ["H", "1a", 0.1653, 0.1481, 0.4339], ["H", "1a", 0.1883, 0.9527, 0.6781], ["H", "1a", 0.2175, 0.6946, 0.8725], ["H", "1a", 0.2304, 0.4723, 0.6839], ["H", "1a", 0.2489, 0.5793, 0.1678], ["H", "1a", 0.2875, 0.2833, 0.7267], ["H", "1a", 0.274, 0.3382, 0.3503], ["H", "1a", 0.3039, 0.0262, 0.0748], ["H", "1a", 0.3972, 0.1851, 0.3402], ["H", "1a", 0.4401, -0.0105, 0.9166], ["H", "1a", 0.399, 0.8514, 0.1141], ["H", "1a", 0.4633, 0.4819, 0.7937], ["H", "1a", 0.4987, 0.4281, 0.0383], ["H", "1a", 0.4793, 0.8103, 0.5686], ["H", "1a", 0.5054, 0.5245, 0.3424], ["H", "1a", 0.6299, 0.8758, 0.6216], ["H", "1a", 0.6328, 0.7088, 0.2279], ["H", "1a", 0.6813, 0.7295, 0.5582], ["H", "1a", 0.7195, 0.5423, 0.3328], ["H", "1a", 0.7206, 0.7857, 0.9521], ["H", "1a", 0.7227, 0.3082, 0.2633], ["H", "1a", 0.795, 0.3715, 0.7591], ["H", "1a", 0.8446, 0.7184, 0.7338], ["H", "1a", 0.8927, 0.1702, 0.7423], ["H", "1a", 0.9812, 0.5147, 0.6475], ["H", "1a", 0.974, 0.844, 0.2231], ["Fe", "1a", 0.8894, 0.1687, 0.0403], ["C", "1a", 0.0199, 0.862, 0.1043], ["C", "1a", 0.0207, 0.1853, 0.7447], ["C", "1a", 0.0587, 0.0314, 0.8491], ["C", "1a", 0.0964, 0.7472, 0.0651], ["C", "1a", 0.1111, 0.5948, 0.1878], ["C", "1a", 0.1159, 0.2058, 0.1851], ["C", "1a", 0.1409, 0.9247, 0.7998], ["C", "1a", 0.158, 0.781, 0.9088], ["C", "1a", 0.1965, 0.3514, 0.7741], ["C", "1a", 0.22, 0.3332, 0.9153], ["C", "1a", 0.2604, 0.2694, 0.1861], ["C", "1a", 0.275, 0.2327, 0.3362], ["C", "1a", 0.3663, 0.4043, 0.9068], ["C", "1a", 0.3864, 0.3723, 0.0427], ["C", "1a", 0.4199, 0.975, 0.0315], ["C", "1a", 0.5704, 0.0491, 0.0241], ["C", "1a", 0.6177, 0.8352, 0.5433], ["C", "1a", 0.6381, 0.5844, 0.2644], ["C", "1a", 0.7033, 0.9531, 0.3848], ["C", "1a", 0.7081, 0.5517, 0.1275], ["C", "1a", 0.7424, 0.6663, 0.9758], ["C", "1a", 0.7444, 0.4019, 0.1485], ["C", "1a", 0.8103, 0.6294, 0.8529], ["C", "1a", 0.841, 0.4775, 0.8838], ["C", "1a", 0.9067, 0.4211, 0.7633], ["O", "1a", 0.0432, 0.8442, 0.4562], ["O", "1a", 0.2036, 0.7247, 0.6162], ["O", "1a", 0.2349, 0.6632, 0.4132], ["O", "1a", 0.352, 0.9114, 0.354], ["O", "1a", 0.537, 0.1732, 0.5438], ["O", "1a", 0.6068, 0.2774, 0.6856], ["O", "1a", 0.7035, 0.0386, 0.6948], ["O", "1a", 0.831, 0.275, 0.4641], ["Cl", "1a", 0.2089, 0.7867, 0.4589], ["Cl", "1a", 0.6698, 0.1916, 0.5961]], "relaxed_in": "r²SCAN+rVV10", "starting_structure": "a measured one from the Crystallography Open Database"}, "ground_state": {"method": "r²SCAN+rVV10", "program": "dft", "energy_above_hull_meV_per_atom": 431, "magnetic_order": "none"}, "notes_on_the_results": {"notes": ["Electrons, whose edge lies at the zone-boundary point k = (0.5, 0, 0): 1.79 mₑ at 11° from b, 10.6 at 7° from a and 2100 normal to the ab plane, with a harmonic mean of 4.59. Their density-of-states mass, with all bands and valleys, is 6.52 mₑ. At the edge's own wavevector, the next band lies 0.40 eV higher. Among the states within 0.1 eV of the edge, that vertical distance falls to about 0.20 eV.", "Holes, whose edge lies at Γ: 6.77 mₑ along a, 1100 normal to the ac plane and 1400 at 22° from c, with a harmonic mean of 20.1. Their density-of-states mass, with all bands and valleys, is 13.6 mₑ. At the edge's own wavevector, the next band lies 0.07 eV lower. Among the states within 0.1 eV of the edge, that vertical distance falls to about 0.02 eV.", "HSE06 puts the valence top at zone-boundary point k = (0, 0.5, 0.5), so the holes' masses may differ from these.", "The remaining notes are on the crystal's structure and ground state.", "Its volume ends 8% smaller than in the measured structure from which it began. The calculation leaves out thermal and zero-point expansion."], "on_the_method": {"known_error": "We have no test on crystals of molecules or on bands as narrow as its electrons' and holes', whose masses depend strongly on the functional, and whose real carriers often hop as small polarons."}}, "run_times": {"this_property": ["r²SCAN+rVV10 single point with band energies, 5 runs (72 atoms, 18 k-points): from 63 s (bands at 42 k-points) to 3.6 min (bands at 320 k-points) on 16 vCPUs (Intel Xeon), summing to 13 min.", "BoltzTraP2, band interpolation and Boltzmann transport (72 atoms, 6 bands, 568 irreducible k-points): 3 s on 4 vCPUs (AMD EPYC).", "Together these used 3.4 vCPU-hours."]}}